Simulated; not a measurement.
{"formula": "RbZr2(AsO4)3", "space_group": "R-3c", "property": "effective masses", "method": {"name": "r²SCAN without spin–orbit coupling or phonons, as the bare bands' conductivity masses, averaged over each edge's carriers at 300 K", "program": "The DFT code and BoltzTraP2 26.3.1"}, "notes": ["A carrier's mass is the harmonic mean over directions.", "The distance to the next band is the least at one k-point, among the states within 0.1 eV of the edge.", "Coordinates of k are in the reciprocal axes of the conventional cell.", "The remaining notes are on the crystal's structure and ground state.", "The gap in r²SCAN is typically 20 to 30% too narrow, by our tests."], "caution": "Some of these results are doubtful; see the notes after them.", "values": {"electron_mass_mₑ": 5.4, "electron_masses_by_direction_mₑ": {"in the ab plane": 5.7, "along c": 4.9}, "electron_density_of_states_mass_mₑ": 14, "effective_density_of_conduction_states_at_300_K_per_cm3": 1.3e+21, "conduction_bottom_at": "near k = (0.22, 0.11, 0.11)", "distance_to_the_next_conduction_band_eV": 0.0, "hole_mass_mₑ": 3.1, "hole_masses_by_direction_mₑ": {"in the ab plane": 2.5, "along c": 7.1}, "hole_density_of_states_mass_mₑ": 3.0, "effective_density_of_valence_states_at_300_K_per_cm3": 1.3e+20, "valence_top_at": "Γ", "distance_to_the_next_valence_band_eV": 0.0}, "structure": {"cell": {"a": 9.046, "c": 25.158}, "sites": [["Rb", "6b", 0, 0, 0], ["Zr", "12c", 0, 0, 0.1491], ["As", "18e", 0.281, 0, 0.25], ["O", "36f", 0.03, 0.195, 0.9014], ["O", "36f", 0.0576, 0.2091, 0.197]], "relaxed_in": "r²SCAN", "starting_structure": "a calculated one from the Materials Project"}, "ground_state": {"method": "r²SCAN", "program": "dft", "energy_above_hull_meV_per_atom": 0, "magnetic_order": "none"}, "notes_on_the_results": {"notes": ["HSE06 puts the conduction bottom at Γ, so the electrons' masses may differ from these."], "on_the_method": {"known_error": "We have no test on bands as narrow as its electrons' and holes', whose masses depend strongly on the functional, and whose real carriers often hop as small polarons."}}, "run_times": {"this_property": ["r²SCAN single point with band energies, 5 runs (36 atoms, 16 k-points): from 10 s (bands at 16 k-points) to 1.8 min (bands at 320 k-points) on 16 vCPUs (AMD EPYC), summing to 4.6 min.", "r²SCAN single point with band energies, 2 runs (36 atoms, 16 k-points): 14 s (bands at 1 k-point) and 20 s (bands at 5 k-points) on 4 vCPUs (AMD EPYC).", "BoltzTraP2, band interpolation and Boltzmann transport (36 atoms, 18 bands, 360 irreducible k-points): 16 s on 4 vCPUs (AMD EPYC).", "Together these used 77 vCPU-minutes."]}}